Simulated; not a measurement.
{"formula": "MgF2", "space_group": "Pbcn", "property": "Seebeck coefficient against doping and temperature", "of": {"carriers": "electrons"}, "method": {"name": "Boltzmann equation at a constant relaxation time, on r²SCAN's bands with spin–orbit coupling", "program": "The DFT code and BoltzTraP2 26.3.1"}, "notes": ["BoltzTraP2 interpolated the bands from 143 k-points that symmetry leaves distinct, and misses further points near the edges by about 2 meV.", "Each mass is that of one parabolic band with as many electrons and the same conductivity or Seebeck coefficient.", "The values without an axis are for grains of all orientations side by side.", "While one sign of carrier conducts, the coefficient depends on how the relaxation time changes with energy, and not on its length. The second set of values has scattering in proportion to the density of states, which in doped crystals missed measurements by more, nearly always falling short, and sometimes had the wrong sign.", "The highest power factor is sought among the dopings of 10¹⁷ to 10²¹ per cm³ that give the coefficient the carriers' own sign, and leave the Fermi level within 0.5 eV of the gap.", "Doping only moves the Fermi level in the static crystal's bands, which is crude at 10²¹ per cm³. Phonon drag and polarons are left out, and whether the crystal can be so doped or so heated isn't calculated.", "The remaining notes are on the crystal's structure and ground state.", "The gap of a halide in r²SCAN is typically 25 to 35% too narrow, by our tests."], "caution": "Some of these results are doubtful; see the notes after them.", "structure": {"cell": {"a": 4.582, "b": 5.554, "c": 5.045}, "sites": [["Mg", "4c", 0, 0.1565, 0.25], ["F", "8d", 0.2297, 0.1151, 0.5822]], "relaxed_in": "r²SCAN", "starting_structure": "a calculated one from the Materials Cloud three-dimensional crystals database, as copied in the data set Massive Atomic Diversity"}, "values": {"net_doping_per_cm3": [1e+18, 1e+19, 1e+20, 1e+21], "seebeck_coefficient_microvolt_per_K": {"300 K": [-413, -221, -72, null], "600 K": [-502, -306, -130, null], "900 K": [-555, -358, -173, null]}, "seebeck_coefficient_with_scattering_by_density_of_states_microvolt_per_K": {"300 K": [-364, -179, -49, null], "600 K": [-456, -261, -95, null], "900 K": [-508, -312, -133, null]}, "seebeck_coefficient_by_axis_microvolt_per_K": {"a": {"300 K": [-413, -221, -72, null], "600 K": [-502, -306, -130, null], "900 K": [-555, -358, -173, null]}, "b": {"300 K": [-413, -221, -72, null], "600 K": [-502, -306, -130, null], "900 K": [-555, -358, -172, null]}, "c": {"300 K": [-413, -221, -72, null], "600 K": [-502, -306, -130, null], "900 K": [-555, -358, -173, null]}}, "conductivity_over_relaxation_time_1e18_per_ohm_m_s": {"300 K": [0.052, 0.52, 5.1, null], "600 K": [0.052, 0.52, 5.1, null], "900 K": [0.051, 0.51, 5.0, null]}, "conductivity_over_relaxation_time_by_axis_1e18_per_ohm_m_s": {"a": {"300 K": [0.052, 0.51, 5.0, null], "600 K": [0.051, 0.51, 5.0, null], "900 K": [0.05, 0.5, 4.9, null]}, "b": {"300 K": [0.052, 0.52, 5.1, null], "600 K": [0.051, 0.51, 5.1, null], "900 K": [0.051, 0.51, 5.0, null]}, "c": {"300 K": [0.053, 0.53, 5.2, null], "600 K": [0.053, 0.53, 5.2, null], "900 K": [0.052, 0.52, 5.1, null]}}, "fermi_level_above_the_conduction_band_bottom_eV": {"300 K": [-0.06, 0.01, 0.14, null], "600 K": [-0.17, -0.05, 0.13, null], "900 K": [-0.31, -0.12, 0.1, null]}, "conductivity_mass_in_electron_masses": {"300 K": [0.54, 0.54, 0.55, null], "600 K": [0.55, 0.55, 0.56, null], "900 K": [0.55, 0.55, 0.56, null]}, "seebeck_mass_in_electron_masses": {"300 K": [0.53, 0.53, 0.54, null], "600 K": [0.54, 0.54, 0.54, null], "900 K": [0.54, 0.54, 0.54, null]}, "highest_power_factor_over_relaxation_time_1e10_W_per_m_K2_s": {"300 K": 3.1, "600 K": 8.6, "900 K": 16}, "doping_at_that_power_factor_per_cm3": {"300 K": 4e+19, "600 K": 1e+20, "900 K": 2e+20}, "seebeck_coefficient_at_that_power_factor_microvolt_per_K": {"300 K": -129, "600 K": -132, "900 K": -133}, "gap_of_these_bands_eV": 8.27}, "ground_state": {"method": "r²SCAN", "program": "dft", "energy_above_hull_meV_per_atom": 7, "magnetic_order": "none"}, "notes_on_the_results": {"notes": ["The bands have a gap of 8.27 eV, against a gap of 8.27 eV without spin–orbit coupling.", "Within 0.3 eV of their bottom, the conduction bands have minima at Γ (one valley).", "A null Seebeck coefficient at one doping is where the Fermi level would lie over 0.5 eV beyond the gap, which wasn't calculated.", "The remaining notes are on the crystal's structure and ground state.", "The crystal lies 7 meV per atom above another structure of this formula, one from the Materials Project in space group P4_2/mnm."], "on_the_method": {"known_error": "In our only tests with gaps over 1 eV in r²SCAN, on three oxides and TiCoSb, whose gaps reach 2.2 eV, it fell short of all 14 measured coefficients, typically by a third."}}, "run_times": {"this_property": ["r²SCAN+SOC single point with band energies, 3 runs (12 atoms, 72 k-points): from 6 s (bands at 25 k-points) to 10 s (bands at 83 k-points) on 16 vCPUs (AMD EPYC), summing to 26 s.", "BoltzTraP2, band interpolation and Boltzmann transport (12 atoms, 13 bands, 143 irreducible k-points): 8 s on 4 vCPUs (AMD EPYC).", "BoltzTraP2, band interpolation and search for valleys (12 atoms, 13 bands, 143 irreducible k-points): 4 s on 4 vCPUs (Intel Xeon).", "Together these used 7.7 vCPU-minutes."]}}